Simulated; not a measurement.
{"formula": "IrAs2", "space_group": "P2_1/c", "property": "a U for most anions' p and metals' d shells, and the gap", "method": {"name": "ACBN0, starting from the crystal as relaxed in r²SCAN", "program": "Octopus 16.4; Quantum ESPRESSO 7.5", "run_in": "PBEsol+U by ACBN0", "as_run": ["Octopus calculated a U, less its J, for each shell below, from its own orbitals and occupations by ACBN0, self-consistently in PBEsol, without spin or spin–orbit coupling and with no atom moved."], "by_quantity": ["band gap: PBEsol with ACBN0's U's"], "in_general": "ACBN0 gives most anions' p shells and most metals' filled or filling d shells a U, from their Hartree–Fock energy, self-consistently in PBEsol without spin–orbit coupling. Its orbitals aren't orthogonalised, which can change gaps by 1 eV. A magnet starts from its ground state's order, and its orbitals' states aren't searched. On 67 crystals, four magnetic, our tests missed measured gaps by 0.5 eV on average, and by up to 2.4. Octopus calculates the U's and the bands, and Quantum ESPRESSO checks the gap with the same U's. Our own scripts read the gaps from them."}, "notes": ["Octopus calculated a U, less its J, for each shell below, from its own orbitals and occupations by ACBN0, self-consistently in PBEsol, without spin or spin–orbit coupling and with no atom moved.", "The band edges were sought on the k-mesh, and at the ground state's own edges and nearest valleys.", "The pseudopotential of Ir was made with PBE."], "values": {"band_gap_by_ACBN0_in_eV": 0.78, "mean_U_of_the_most_electronegative_anion's_p_shell_by_ACBN0_in_eV": 2.4}, "structure": {"cell": {"a": 6.09, "b": 6.097, "c": 6.189, "beta": 112.89}, "sites": [["Ir", "4e", 0.2275, 0.0004, 0.2085], ["As", "4e", 0.1616, 0.1291, 0.8161], ["As", "4e", 0.3456, 0.6256, 0.1265]], "relaxed_in": "r²SCAN", "starting_structure": "a measured one from the Crystallography Open Database"}, "notes_on_the_results": {"notes": ["Hubbard U: Ir 5d 3.85, As1 4p 2.47 and As2 4p 2.27 eV. No other shell gets one. A state counts towards a U by its share on that shell, so the U is smaller, often by half, where the shell's band mixes with another.", "Band gap: those U's give 0.78 eV (Quantum ESPRESSO, which checks it, gives 0.78 eV). It is indirect, and the least direct one is 1.04 eV. In plain PBEsol, on the same structure, the gap is 0.81 eV."]}, "run_times": {"this_calculation": ["Octopus, PBEsol ACBN0 self-consistent DFT+U ground state with a second run without U (12 atoms, 4×4×4 k-mesh, 36×36×38 real-space grid): 64 min on 32 vCPUs (Intel Xeon)."]}}